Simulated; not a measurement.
{"formula": "Hf4GaSi", "space_group": "P4/mcc", "property": "Bader charges", "method": {"name": "r²SCAN, with Bader's analysis of the density", "program": "our DFT code", "known_error": "In our tests on over 100 crystals, our DFT code's and VASP's mean charges of an element differed by 0.01 e in the median, and by about 0.3 e at most, in perchlorates, where our DFT code's match a calculation with all the electrons."}, "notes": ["A Bader charge is not an oxidation state: in a salt it's usually smaller, and in an alloy it also counts how the atoms share the space.", "Our own script averages the atoms' charges, and gives any maximum of the density on a bond between two like atoms of a non-metal or metalloid to those atoms.", "Electrons between the atoms, as in an electride, count as an atom's unless the density has a maximum there.", "The values leave out spin–orbit coupling."], "structure": {"cell": {"a": 6.625, "c": 5.209}, "sites": [["Hf", "8m", 0.1583, 0.3482, 0], ["Ga", "2a", 0, 0, 0.25], ["Si", "2c", 0.5, 0.5, 0.25]], "relaxed_in": "r²SCAN", "starting_structure": "a calculated one from the Alexandria database"}, "values": {"mean_charges_e": {"Hf": 0.81, "Ga": -1.5, "Si": -1.72}, "mean_basin_volumes_Å3": {"Hf": 18.1, "Ga": 20.8, "Si": 21.0}}, "ground_state": {"method": "r²SCAN", "program": "our DFT code", "energy_above_hull_meV_per_atom": 0, "magnetic_order": "none"}, "run_times": {"this_property": ["Our DFT code, r²SCAN single point with Bader charges (12 atoms, 384 k-points): 60 s on 4 vCPUs (AMD EPYC)."]}}